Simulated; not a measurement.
{"formula": "ZrNi6Ge6", "space_group": "P6/mmm", "property": "electric field gradients and quadrupole couplings", "method": {"name": "r²SCAN", "program": "our DFT code", "known_error": "In our tests on 74 crystals, 83 quadrupole couplings of various elements lay typically 10% from the measured ones, and within 25% four times in five, though small ones can be far off."}, "notes": ["The gradients are for atoms at rest. Vzz is the tensor's principal value of largest size. A coupling is the size of eQVzz/h, for the isotope's tabulated quadrupole moment Q (Stone, IAEA, INDC(NDS)-0833, 2021). A site's number counts its element's sites in the structure's order.", "The gradient at Ni is less sure than the known error says. In our repeats of gradients over 0.3 × 10²¹ V/m² that passed our other checks, our DFT code's and VASP's sizes differed by over a quarter at 17 of 48 sites of Ni and 12 of 44 of Ir, against 4% of all others."], "caution": "Some of these results are doubtful; see the notes after them.", "structure": {"cell": {"a": 5.076, "c": 7.739}, "sites": [["Zr", "1a", 0, 0, 0], ["Ni", "6i", 0.5, 0, 0.2502], ["Ge", "2c", "1/3", "2/3", 0], ["Ge", "2d", "1/3", "2/3", 0.5], ["Ge", "2e", 0, 0, 0.3407]], "relaxed_in": "r²SCAN", "starting_structure": "a guess, made by putting other elements into another crystal's structure, and relaxing or resizing it with learned potentials"}, "values": {"sites": {"Zr": {"Vzz_1e21_V_per_m2": -4.96, "asymmetry": 0.0, "isotope": "91Zr", "quadrupole_coupling_size_MHz": 21.1, "highest_NQR_line_MHz": 6.33}, "Ni": {"Vzz_1e21_V_per_m2": 2.46, "asymmetry": 0.73, "isotope": "61Ni", "quadrupole_coupling_size_MHz": 9.62, "highest_NQR_line_MHz": 5.22}, "Ge1": {"Vzz_1e21_V_per_m2": -8.47, "asymmetry": 0.0, "Vzz_axis": "along c", "isotope": "73Ge", "quadrupole_coupling_size_MHz": 40.1, "highest_NQR_line_MHz": 6.69}, "Ge2": {"Vzz_1e21_V_per_m2": -14.6, "asymmetry": 0.0, "Vzz_axis": "along c", "isotope": "73Ge", "quadrupole_coupling_size_MHz": 69.4, "highest_NQR_line_MHz": 11.6}, "Ge3": {"Vzz_1e21_V_per_m2": -11.4, "asymmetry": 0.0, "Vzz_axis": "along c (along its bonds to Ge and Zr)", "isotope": "73Ge", "quadrupole_coupling_size_MHz": 54.0, "highest_NQR_line_MHz": 9.0}}}, "ground_state": {"method": "r²SCAN", "program": "our DFT code", "energy_above_hull_meV_per_atom": 70, "magnetic_order": "none"}, "notes_on_the_results": {"notes": ["By Löwdin's projections, Ge1's p orbital along the axis of Vzz holds 1.16 electrons, and the two across it 1.00 each on average; Ge2's p orbital along the axis of Vzz holds 1.17 electrons, and the two across it 0.87 each on average; Ge3's p orbital along the axis of Vzz holds 1.00 electrons, and the two across it 0.95 each on average. These counts move charge from anions to cations, so they compare only between sites with like neighbours, and to about 0.03 electron. In our tests such counts followed large changes of a gradient, but not always those of about 10%.", "At Zr and Ni, a coarser mesh of k-points may change the gradient by up to a quarter, or by 0.04 × 10²¹ V/m² where it is small."]}, "run_times": {"this_property": ["Our DFT code, r²SCAN single point with electric field gradients (13 atoms, 1,521 k-points): 20 s on 16 vCPUs (Intel Xeon).", "Our DFT code, r²SCAN single point with electric field gradients (13 atoms, 700 k-points): 35 s on 4 vCPUs (Intel Xeon).", "Our DFT code, r²SCAN single point (13 atoms, 700 k-points): 25 s on 4 vCPUs (AMD EPYC).", "Together these used 9.3 vCPU-minutes."]}}